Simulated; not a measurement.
{"formula": "Li2ZnCl4", "space_group": "Fd-3m", "property": "large polarons", "method": {"name": "r²SCAN, by Fröhlich's model and Feynman's solution of it, from the band masses, the Born charges and the vibrations at Γ", "program": "dft", "known_error": "In our tests on six simple semiconductors and halides, the electrons' coupling lay within 20% of the value that follows from measurements in five (listed by Devreese, arXiv:cond-mat/0004497) and was half of it in CuCl (whose measured phonon we took from memory), and holes, edges of d or f bands and compounds of Pb, Bi or Po weren't tested."}, "notes": ["Masses are in electron masses, at the polar phonons' energy from each band edge, and α is the Fröhlich coupling. The model leaves out short-range forces, which can trap a carrier whatever its α.", "The remaining notes are on the crystal's structure and ground state.", "The gap of a halide in r²SCAN is typically 25 to 35% too narrow, by our tests."], "caution": "Some of these results are doubtful; see the notes after them.", "values": {"electron_frohlich_coupling": 2.56, "electron_polaron_binding_meV": 110, "electron_polaron_mass_m_e": 0.73, "hole_frohlich_coupling": 6.31, "hole_polaron_binding_meV": null, "hole_polaron_mass_m_e": null, "mean_longitudinal_polar_phonon_meV": 41}, "structure": {"origin_choice": 2, "cell": {"a": 10.318}, "sites": [["Li", "16c", 0, 0, 0], ["Zn", "8b", 0.375, 0.375, 0.375], ["Cl", "32e", 0.247, 0.247, 0.247]], "relaxed_in": "r²SCAN", "starting_structure": "a measured one from the Crystallography Open Database"}, "ground_state": {"method": "r²SCAN", "program": "dft", "energy_above_hull_meV_per_atom": 0, "magnetic_order": "none"}, "notes_on_the_results": {"notes": ["ε∞ is 2.97 and ε₀ is 8.04, and 1/ε∞ − 1/ε₀, as a mean over directions, is 0.212. The longitudinal polar modes that screen most lie at about 46 meV.", "Electrons, at Γ: the conductivity mass is 0.44, and α uses ⟨√m⟩² = 0.43. Summed over the polar modes, α is 2.56, and with a mean phonon of 41 meV the length √(ħ/2mω) is 14.6 Å. The polaron is bound by 110 meV, and its mass is 0.73.", "Holes, at Γ: the conductivity mass is 2.0, and α uses ⟨√m⟩² = 2.6, over 3 bands. Summed over the polar modes, α is 6.31, and with a mean phonon of 41 meV the length √(ħ/2mω) is 5.9 Å. The polaron is bound by 295 meV, and its mass is 17. The bands' mixing, which is left out, would make the polaron heavier. By direction and band, the masses run from about 0.43 to 21 or more, so one mass stands for them only roughly. The polaron's binding and mass count as no value, since so strongly coupled a carrier may well trap itself and hop, which a large polaron's model doesn't describe.", "Each band within 0.12 eV of an edge is calculated out to 0.4 Å⁻¹ from it, and interpolated smoothly between the calculated directions. The conductivity mass is from the carriers' mean squared speed in those bands, by Boltzmann's weights. Their kT is set to two fifths of the phonons' energy, so that a parabolic band's current would be carried at that energy.", "For the coupling and the range of masses, a band is taken as a parabola in each direction, which understates α and the polaron's mass where it flattens further out. Where it doesn't reach the phonons' energy, the parabola is fitted where it comes nearest to that, and is rough. In the coupling, a split-off band counts by its Boltzmann factor at 300 K, or is left out if it's over 0.04 eV away and flat in some direction. A polaron's mass is the conductivity mass times the factor that Feynman's whole solution gives for the ellipsoid that best fits its band."]}, "run_times": {"this_property": ["r²SCAN DFPT Γ-point phonons, permittivity and Born charges with their ground state (14 atoms, 4×4×4 k-mesh, further k-points of its own for the field's response): 14 s on 16 vCPUs (AMD EPYC).", "r²SCAN single point with band energies (14 atoms, 4×4×4 k-mesh, bands at 49 k-points): 25 s on 4 vCPUs (Intel Xeon).", "Together these used 5.4 vCPU-minutes."]}}